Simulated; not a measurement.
{"formula": "CuSbS2", "space_group": "Pnma", "property": "the optical frequencies, with the atoms that move in each", "method": {"name": "lattice dynamics at Γ, starting from the crystal as relaxed in SCAN", "program": "VASP 6.6.1", "run_in": "SCAN", "as_run": ["VASP calculated the vibrations at Γ from displacements in SCAN, for the relaxed crystal."], "in_general": "The harmonic frequencies at the zone centre of the primitive cell are calculated in the ground state's own method and magnetic order, for a metal or an insulator. They leave out the longitudinal shift, anharmonicity and the rest of the zone, so they can't show that a crystal is stable. Against 15 or more crystals' measurements, r²SCAN's and HSE06's highest frequency was typically 2 or 3% off, more if soft. Our DFT code gives the force constants, or VASP the forces on displaced atoms, from which our own scripts take them. The scripts impose the crystal's symmetry and the acoustic sum rule, and find the modes."}, "notes": ["VASP calculated the vibrations at Γ from displacements in SCAN, for the relaxed crystal."], "structure": {"cell": {"a": 6.081, "b": 3.793, "c": 14.472}, "sites": [["Cu", "4c", 0.2469, 0.25, 0.1735], ["Sb", "4c", 0.2697, 0.25, 0.9349], ["S", "4c", 0.1202, 0.25, 0.3218], ["S", "4c", 0.3755, 0.25, 0.6007]], "relaxed_in": "SCAN", "starting_structure": "a measured one from the Crystallography Open Database"}, "values": {"lowest_optical_vibration_at_Γ_in_cm⁻¹": 35, "highest_vibration_at_Γ_without_the_longitudinal_shift_in_cm⁻¹": 334}, "notes_on_the_results": {"notes": ["Optical vibrations at Γ in cm⁻¹, each with the element that has the largest share of its kinetic energy: 35 (75% Sb), 36 (80% Sb), 44 (85% Sb), 46 (63% Sb), 47 (44% Cu), 55 (66% Sb), 64 (47% Cu), 66 (73% Cu), 66 (76% Cu), 71 (55% Sb), 72 (71% Cu), 76 (46% Sb), 88 (57% Cu), 102 (56% Sb), 107 (68% Sb), 126 (67% Cu), 133 (69% Cu), 133 (66% Cu), 139 (81% Cu), 143 (41% Cu), 147 (65% Cu), 167 (57% S), 169 (79% S), 172 (91% S), 179 (80% S), 202 (75% S), 204 (88% S), 206 (88% S), 227 (90% S), 241 (79% S), 250 (87% S), 251 (77% S), 255 (79% S), 256 (81% S), 257 (81% S), 280 (86% S), 283 (85% S), 297 (87% S), 304 (87% S), 312 (88% S), 316 (89% S), 323 (89% S), 325 (93% S), 327 (92% S), 334 (88% S). In a polar crystal these are the transverse frequencies.", "Each element's frequency in cm⁻¹, if one of its atoms moved in every primitive cell, all in step, with the other atoms held, as a root mean square over sites and directions: Cu 132, Sb 124 and S 244. That leaves out the forces between an atom and its own copies, the nearest 3.8 Å away, so an atom that moved alone could be far faster. The root mean square of all the frequencies at Γ, with the three acoustic ones as zero, is 195 cm⁻¹."]}, "run_times": {"this_calculation": ["VASP, SCAN forces in one displaced cell for Γ phonons, 32 runs (16 atoms): from 7.8 min (80 k-points) to 1.7 h (264 k-points) on 16 vCPUs, summing to 17 h."]}}